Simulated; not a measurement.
{"formula": "Rb2Lu2(Te4O10)(TeO3)2", "space_group": "P-1", "property": "electric field gradients and quadrupole couplings", "method": {"name": "r²SCAN", "program": "dft", "known_error": "In our tests on 74 crystals, 83 quadrupole couplings of various elements lay typically 10% from the measured ones, and within 25% four times in five, though small ones can be far off."}, "notes": ["The gradients are for atoms at rest. Vzz is the tensor's principal value of largest size. A coupling is the size of eQVzz/h, for the isotope's tabulated quadrupole moment Q (Stone, IAEA, INDC(NDS)-0833, 2021). A site's number counts its element's sites in the structure's order.", "Spin–orbit coupling is left out, which can move the gradients at and beside Lu and Te. In our tests it moved some heavy elements' by next to nothing, and Bi's in Bi₂Se₃ by over half.", "The remaining notes are on the crystal's structure and ground state.", "The gap in r²SCAN is typically 20 to 30% too narrow, by our tests."], "caution": "Some of these results are doubtful; see the notes after them.", "values": {"sites": {"Rb": {"Vzz_1e21_V_per_m2": 3.33, "asymmetry": 0.95, "Vzz_axis": "at 86° to its shortest bond (to O)", "isotope": "87Rb", "quadrupole_coupling_size_MHz": 10.8, "highest_NQR_line_MHz": 6.14}, "Lu1": {"Vzz_1e21_V_per_m2": 10.1, "asymmetry": 0.26, "isotope": "175Lu", "quadrupole_coupling_size_MHz": 855, "highest_NQR_line_MHz": 182}, "Lu2": {"Vzz_1e21_V_per_m2": 9.45, "asymmetry": 0.5, "isotope": "175Lu", "quadrupole_coupling_size_MHz": 797, "highest_NQR_line_MHz": 166}, "Te1": {"Vzz_1e21_V_per_m2": -43.7, "asymmetry": 0.26}, "Te2": {"Vzz_1e21_V_per_m2": -52.8, "asymmetry": 0.54}, "Te3": {"Vzz_1e21_V_per_m2": -42.3, "asymmetry": 0.08}, "O1": {"Vzz_1e21_V_per_m2": 11.4, "asymmetry": 0.54, "isotope": "17O", "quadrupole_coupling_size_MHz": 7.03, "highest_NQR_line_MHz": 2.0}, "O2": {"Vzz_1e21_V_per_m2": 10.3, "asymmetry": 0.01, "isotope": "17O", "quadrupole_coupling_size_MHz": 6.39, "highest_NQR_line_MHz": 1.92}, "O3": {"Vzz_1e21_V_per_m2": 10.6, "asymmetry": 0.09, "isotope": "17O", "quadrupole_coupling_size_MHz": 6.56, "highest_NQR_line_MHz": 1.96}, "O4": {"Vzz_1e21_V_per_m2": 11.1, "asymmetry": 0.56, "isotope": "17O", "quadrupole_coupling_size_MHz": 6.85, "highest_NQR_line_MHz": 1.95}, "O5": {"Vzz_1e21_V_per_m2": 10.1, "asymmetry": 0.05, "isotope": "17O", "quadrupole_coupling_size_MHz": 6.26, "highest_NQR_line_MHz": 1.88}, "O6": {"Vzz_1e21_V_per_m2": 10.5, "asymmetry": 0.15, "isotope": "17O", "quadrupole_coupling_size_MHz": 6.52, "highest_NQR_line_MHz": 1.95}, "O7": {"Vzz_1e21_V_per_m2": 10.4, "asymmetry": 0.09, "isotope": "17O", "quadrupole_coupling_size_MHz": 6.44, "highest_NQR_line_MHz": 1.93}, "O8": {"Vzz_1e21_V_per_m2": 9.84, "asymmetry": 0.15, "isotope": "17O", "quadrupole_coupling_size_MHz": 6.09, "highest_NQR_line_MHz": 1.82}}}, "structure": {"cell": {"a": 5.935, "b": 7.674, "c": 11.412, "alpha": 79.2, "beta": 89.28, "gamma": 70.49}, "sites": [["Rb", "2i", 0.141, 0.6286, 0.3303], ["Lu", "1a", 0, 0, 0], ["Lu", "1f", 0.5, 0, 0.5], ["Te", "2i", 0.0721, 0.8149, 0.6518], ["Te", "2i", 0.2206, 0.5041, 0.9207], ["Te", "2i", 0.4855, 0.0223, 0.1658], ["O", "2i", 0.1052, 0.4744, 0.1018], ["O", "2i", 0.1697, 0.2358, 0.4229], ["O", "2i", 0.1763, 0.7568, 0.9187], ["O", "2i", 0.2324, 0.5622, 0.7348], ["O", "2i", 0.2489, 0.13, 0.9028], ["O", "2i", 0.2742, 0.8144, 0.5256], ["O", "2i", 0.2744, 0.892, 0.153], ["O", "2i", 0.4037, 0.0714, 0.6749]], "relaxed_in": "r²SCAN", "starting_structure": "a guess, made by putting other elements into another crystal's structure, and relaxing or resizing it with learned potentials"}, "ground_state": {"method": "r²SCAN", "program": "dft", "energy_above_hull_meV_per_atom": 0, "magnetic_order": "none"}, "notes_on_the_results": {"notes": ["Where the asymmetry is near 1, Vzz's sign and axis say little."]}, "run_times": {"this_property": ["r²SCAN single point with electric field gradients (26 atoms, 100 k-points): 39 s on 16 vCPUs (Intel Xeon)."]}}